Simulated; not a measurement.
{"material": "PdH on AlSb(001)", "family": "metallic compounds on III–V and II–VI semiconductors", "design": {"semiconductor": "AlSb", "face": "(001)", "contact": "PdH"}, "name": "PdH on AlSb(001)", "semiconductor": "AlSb", "semiconductor_face": "(001)", "contact": "PdH", "contact_structure": "relaxed from COD 1539199", "contact_space_group": "Fm-3m", "spin": "none, so any magnetic order is left out", "terminating_element": null, "segregated_element": null, "method": "Periodic cells of alternating semiconductor and contact, each with two interfaces and its own orientation of the contact, which takes the strain. The learned potential PET-MAD chose each cell's endings and arrangement. Our DFT code then relaxed all but the semiconductor's middle in r²SCAN (PAW, 480 eV). A barrier joins r²SCAN's Fermi level to the bulk's HSE06 band edges through the electrostatic potential in that middle, with spin–orbit coupling in the valence edge. It and the interface energy are means of the cell's two interfaces. The interface energy is against the bulk semiconductor and the strained contact, whose strain energy is the learned potential's, at the chemical potentials given, which are in the middle of any range that is left free, and against the pure element for any added atoms. That with no reservoir has each cell at the potentials that favour it least, of those that the two crystals allow. A relaxation has settled once its forces are under 0.12 eV/Å and the next step promises under 0.03 eV, or once they are under 0.35 eV/Å and two steps have gained under 0.03 eV.", "check_against_measurements": {"summary": "This method failed its comparison with measurements on such contacts. Against 47 published barriers of cleanly laid contacts on III–V crystals, nearly all pure metals and two on an antimony-covered face, it was 0.30 eV off (root mean square), and 0.19 eV too low on average. The difference between two contacts on one crystal was 0.22 eV off, which is worse than the 0.17 eV of predicting none, though the difference between two semiconductors under one metal did beat that. These compounds, the ordered alloys and interface energies are unchecked. So these values are this method's, and aren't known to be a real contact's.", "properties": {}}, "notes": ["every interface is clean and at 0 K; the search lets the outer 3 to 4 Å of each crystal mix, which for a reactive metal can take up most or all of the contact, as that may be only 11 Å thick", "the search is short and can miss the lowest arrangement, and the barriers have no image lowering or band bending", "the k-mesh is shifted to leave out the zone's centre, so states at a band's very edge aren't sampled; a negative barrier means that the Fermi level lies in the band, and its size is rough", "VASP supplied the band edges' small steps from the k-mesh to the true extrema, and the spin–orbit shift"], "caution": "Some of these results are doubtful; see the notes after them.", "electron_barrier_eV": 1.11, "hole_barrier_eV": 0.46, "hse06_band_gap_eV": 1.57, "interface_energy_J_per_m2": -0.85, "interface_energy_with_no_reservoir_J_per_m2": -0.61, "values_are": "means over the cells", "cells_without_a_result": 0, "barrier_standard_error_eV": 0.07, "barrier_standard_error_is": "from the 0.14 eV by which such a contact's cells usually scatter", "chemical_potentials_against_the_elements_eV": {"Al": -0.27, "Sb": -0.27, "Pd": -0.07, "H": -0.07}, "cells": [{"contact_face": "(100)", "contact_strains_percent": [6.6, 6.6], "area_angstrom2": 38.2, "formula": "H22Al17Pd29Sb14", "electron_barrier_eV": 1.15, "hole_barrier_eV": 0.42, "interface_energy_J_per_m2": -0.81, "rough_electron_barriers_at_the_semiconductors_upper_and_lower_faces_from_the_field_in_its_middle_eV": [0.96, 1.35], "k_mesh": [4, 4, 1], "largest_force_eV_per_angstrom": 0.067, "relaxation_settled": true, "thickest_mixed_layer_angstrom": 3.1, "contact_atoms": 51, "contact_atoms_over_3.6_angstrom_from_the_semiconductors": 21, "structure_from_the_learned_potential": {"lattice_angstrom": [[4.37, 4.37, 0.0], [-4.37, 4.37, 0.0], [-2.282, -1.576, 35.108]], "species": ["H", "H", "H", "Pd", "Pd", "Pd", "Pd", "Al", "H", "Al", "H", "Pd", "Pd", "Pd", "Pd", "Sb", "Sb", "Pd", "Al", "Al", "Sb", "Sb", "Al", "Al", "Sb", "Sb", "Al", "Al", "Sb", "Sb", "Al", "Al", "Sb", "Sb", "Al", "Al", "Sb", "Sb", "Al", "Al", "Sb", "Sb", "Al", "Pd", "Pd", "H", "Pd", "Pd", "H", "Al", "Al", "Pd", "Pd", "Pd", "Pd", "H", "H", "H", "Pd", "Pd", "Pd", "Pd", "H", "H", "H", "H", "Pd", "Pd", "Pd", "Pd", "H", "H", "H", "H", "Pd", "Pd", "Pd", "Pd", "H", "H", "H", "H"], "cartesian_positions_angstrom": [[1.212, 5.014, -14.953], [0.258, 1.653, -14.415], [2.806, 3.458, -14.36], [0.212, 8.428, -14.259], [-2.207, 6.07, -14.204], [2.317, 6.315, -14.124], [-0.076, 3.923, -13.973], [0.008, 6.221, -13.064], [3.036, 5.648, -12.661], [-2.231, 4.083, -12.566], [0.722, 3.322, -12.508], [2.476, 3.936, -12.474], [0.283, 1.587, -11.898], [0.246, 4.536, -11.029], [0.207, 7.387, -10.946], [2.466, 6.182, -10.177], [2.06, 2.771, -9.989], [-2.237, 4.558, -9.986], [-4.304, 4.363, -8.628], [-0.244, 4.413, -8.538], [-0.009, 2.189, -6.964], [0.011, 6.578, -6.942], [-2.185, 2.185, -5.408], [2.185, 2.185, -5.408], [-2.185, 4.37, -3.863], [2.185, 4.37, -3.863], [0.0, 0.0, -2.318], [0.0, 4.37, -2.318], [0.0, 2.185, -0.772], [0.0, 6.555, -0.772], [2.185, 6.555, 0.772], [2.185, 2.185, 0.772], [-2.185, 4.37, 2.318], [2.185, 4.37, 2.318], [0.0, 0.0, 3.863], [0.0, 4.37, 3.863], [0.0, 2.185, 5.408], [0.0, 6.555, 5.408], [-2.196, 2.126, 6.968], [2.197, 2.084, 6.928], [2.01, 4.279, 8.441], [-2.03, 4.324, 8.529], [-0.056, 0.041, 9.896], [0.141, 4.384, 10.276], [-1.784, 1.901, 10.277], [-1.124, 5.89, 10.607], [-2.406, 4.813, 11.324], [-0.174, 6.964, 11.533], [-2.768, 2.968, 11.517], [0.172, 2.342, 11.789], [2.18, 4.464, 11.958], [-2.062, 2.413, 13.134], [-0.06, 4.49, 13.172], [-0.021, 0.306, 13.338], [2.12, 2.385, 13.38], [-2.106, 4.792, 13.291], [-0.421, 7.232, 13.493], [1.129, 5.631, 13.999], [-2.164, 4.556, 15.168], [-0.031, 2.422, 15.236], [0.094, 6.692, 15.134], [2.202, 4.565, 15.196], [-0.302, 0.617, 15.184], [-2.382, 2.796, 15.275], [1.78, 2.708, 15.238], [-0.405, 4.766, 15.27], [-2.161, 2.4, 17.094], [0.052, 0.189, 17.086], [-0.006, 4.564, 17.107], [2.215, 2.35, 17.1], [-0.349, 7.126, 17.142], [1.822, 4.939, 17.026], [-2.535, 4.925, 17.193], [-0.323, 2.728, 17.069], [2.162, 4.631, 18.944], [0.019, 6.78, 18.97], [0.019, 2.368, 19.057], [-2.148, 4.5, 19.117], [-0.319, 5.052, 18.886], [1.887, 2.796, 18.926], [-2.618, 2.645, 18.885], [-0.368, 0.49, 18.918]]}, "structure_relaxed_in_r2scan": {"lattice_angstrom": [[4.37, 4.37, 0.0], [-4.37, 4.37, 0.0], [-2.225, -1.521, 35.186]], "species": ["H", "H", "H", "Pd", "Pd", "Pd", "Pd", "Al", "H", "Al", "H", "Pd", "Pd", "Pd", "Pd", "Sb", "Sb", "Pd", "Al", "Al", "Sb", "Sb", "Al", "Al", "Sb", "Sb", "Al", "Al", "Sb", "Sb", "Al", "Al", "Sb", "Sb", "Al", "Al", "Sb", "Sb", "Al", "Al", "Sb", "Sb", "Al", "Pd", "Pd", "H", "Pd", "Pd", "H", "Al", "Al", "Pd", "Pd", "Pd", "Pd", "H", "H", "H", "Pd", "Pd", "Pd", "Pd", "H", "H", "H", "H", "Pd", "Pd", "Pd", "Pd", "H", "H", "H", "H", "Pd", "Pd", "Pd", "Pd", "H", "H", "H", "H"], "cartesian_positions_angstrom": [[1.18, 5.064, -14.926], [0.226, 1.638, -14.539], [2.767, 3.383, -14.372], [0.178, 8.373, -14.288], [-2.226, 5.967, -14.326], [2.275, 6.27, -14.022], [-0.105, 3.892, -14.091], [-0.068, 6.196, -13.058], [3.072, 5.39, -12.648], [-2.268, 4.102, -12.549], [0.682, 3.281, -12.563], [2.44, 3.723, -12.52], [0.204, 1.556, -11.936], [0.026, 4.452, -11.228], [0.292, 7.456, -10.952], [2.696, 6.72, -10.112], [2.086, 3.262, -9.863], [-2.307, 4.989, -9.928], [-4.295, 4.399, -8.585], [-0.198, 4.444, -8.588], [-0.02, 2.203, -6.946], [0.019, 6.577, -6.955], [-2.185, 2.185, -5.408], [2.185, 2.185, -5.408], [-2.185, 4.37, -3.863], [2.185, 4.37, -3.863], [0.0, 0.0, -2.318], [0.0, 4.37, -2.318], [0.0, 2.185, -0.772], [0.0, 6.555, -0.772], [2.185, 6.555, 0.772], [2.185, 2.185, 0.772], [-2.185, 4.37, 2.318], [2.185, 4.37, 2.318], [0.0, 0.0, 3.863], [0.0, 4.37, 3.863], [0.0, 2.185, 5.408], [0.0, 6.555, 5.408], [-2.197, 2.136, 6.948], [2.202, 2.106, 6.914], [2.075, 4.294, 8.442], [-2.058, 4.341, 8.481], [-0.03, 0.031, 9.876], [0.146, 4.352, 10.247], [-1.796, 1.964, 10.263], [-1.068, 5.886, 10.563], [-2.391, 4.828, 11.291], [-0.201, 6.97, 11.562], [-2.771, 2.987, 11.541], [0.196, 2.344, 11.733], [2.159, 4.455, 11.881], [-2.064, 2.372, 13.097], [-0.033, 4.469, 13.198], [-0.032, 0.344, 13.322], [2.093, 2.409, 13.387], [-1.988, 4.838, 13.356], [-0.436, 7.281, 13.534], [1.161, 5.622, 14.095], [-2.172, 4.597, 15.145], [-0.034, 2.427, 15.266], [0.106, 6.725, 15.136], [2.228, 4.554, 15.244], [-0.349, 0.63, 15.132], [-2.571, 2.912, 15.425], [1.762, 2.692, 15.259], [-0.445, 4.232, 15.113], [-2.149, 2.426, 17.146], [0.07, 0.188, 17.126], [-0.016, 4.568, 17.089], [2.217, 2.342, 17.132], [-0.358, 7.097, 17.053], [1.806, 4.963, 17.017], [-2.53, 4.92, 17.296], [-0.28, 2.726, 17.265], [2.137, 4.631, 18.97], [0.015, 6.744, 18.986], [0.06, 2.362, 19.099], [-2.078, 4.504, 19.149], [-0.346, 5.059, 18.788], [1.902, 2.824, 18.977], [-2.643, 2.689, 19.01], [-0.429, 0.52, 18.877]]}}, {"contact_face": "(100)", "contact_strains_percent": [0.5, 0.5], "area_angstrom2": 76.4, "formula": "H57Al36Pd62Sb32", "electron_barrier_eV": 1.05, "hole_barrier_eV": 0.52, "interface_energy_J_per_m2": -0.88, "rough_electron_barriers_at_the_semiconductors_upper_and_lower_faces_from_the_field_in_its_middle_eV": [0.98, 1.13], "depth_of_the_deepest_atom_whose_bonding_differs_from_the_bulks_angstrom": 4.6, "k_mesh": [4, 4, 1], "largest_force_eV_per_angstrom": 0.073, "relaxation_settled": true, "thickest_mixed_layer_angstrom": 5.9, "contact_atoms": 119, "contact_atoms_over_3.6_angstrom_from_the_semiconductors": 48, "structure_from_the_learned_potential": {"lattice_angstrom": [[8.74, 0.0, 0.0], [0.0, 8.74, 0.0], [0.386, 3.758, 38.657]], "species": ["H", "H", "H", "H", "H", "H", "H", "Pd", "Pd", "Pd", "Pd", "Pd", "Pd", "Pd", "Pd", "Pd", "H", "H", "Al", "H", "Al", "Al", "Al", "Al", "Sb", "Pd", "Pd", "Pd", "Pd", "Pd", "Pd", "H", "Sb", "H", "Pd", "Sb", "Sb", "Al", "Al", "Al", "Al", "H", "Sb", "Sb", "Sb", "Sb", "Al", "Al", "Al", "Al", "Sb", "Sb", "Sb", "Sb", "Al", "Al", "Al", "Al", "Sb", "Sb", "Sb", "Sb", "Al", "Al", "Al", "Al", "Sb", "Sb", "Sb", "Sb", "Al", "Al", "Al", "Al", "Sb", "Sb", "Sb", "Sb", "Al", "Al", "Al", "Al", "Sb", "Sb", "Sb", "Sb", "H", "Al", "Al", "Al", "Sb", "Pd", "Pd", "Pd", "Sb", "H", "Sb", "Pd", "Pd", "Pd", "Pd", "H", "Pd", "Pd", "Pd", "H", "Al", "Al", "Al", "Pd", "Pd", "H", "Sb", "Pd", "Pd", "H", "Pd", "H", "Pd", "H", "H", "Al", "Pd", "Pd", "Pd", "H", "H", "H", "H", "H", "H", "H", "H", "Pd", "H", "Pd", "H", "Pd", "H", "Pd", "H", "Pd", "H", "Pd", "H", "Pd", "H", "Pd", "H", "Pd", "H", "Pd", "H", "Pd", "H", "Pd", "H", "Pd", "H", "Pd", "H", "Pd", "H", "Pd", "H", "Pd", "H", "Pd", "H", "Pd", "H", "Pd", "H", "Pd", "H", "Pd", "H", "Pd", "H", "Pd", "H", "Pd", "H", "Pd", "H", "Pd", "H"], "cartesian_positions_angstrom": [[2.795, 5.64, -15.173], [4.35, 7.412, -15.02], [3.03, 3.028, -15.082], [8.728, 2.82, -14.984], [1.314, 7.431, -14.954], [7.522, 5.518, -14.484], [7.112, -0.034, -14.474], [2.937, 1.381, -14.19], [5.909, 1.356, -14.159], [5.97, 4.273, -14.001], [5.808, 7.2, -13.995], [8.703, 1.278, -13.963], [-0.088, 7.151, -13.855], [2.866, 4.414, -13.823], [8.727, 4.217, -13.726], [2.901, 7.23, -13.647], [7.164, 7.117, -12.842], [2.622, 0.13, -13.071], [4.444, 2.816, -12.776], [0.078, 8.697, -12.818], [1.553, 2.556, -12.55], [4.58, 0.022, -12.53], [4.583, 5.69, -12.358], [7.221, 2.573, -12.31], [1.298, 5.896, -11.898], [7.003, 5.77, -11.676], [0.213, 0.778, -11.082], [3.16, 4.003, -10.987], [0.224, 3.747, -10.769], [5.054, 1.607, -10.695], [2.89, 8.243, -10.606], [1.081, 8.081, -10.523], [6.659, 8.185, -10.227], [3.172, 6.689, -9.912], [4.747, 6.061, -9.822], [6.451, 3.886, -9.794], [2.177, 1.925, -9.686], [4.422, 8.68, -8.645], [-0.022, 0.12, -8.588], [3.678, 4.292, -8.428], [0.375, 4.351, -8.368], [2.065, 4.445, -7.902], [4.393, 6.566, -6.955], [4.372, 2.136, -6.966], [0.022, 6.645, -7.022], [-0.026, 2.182, -6.867], [6.555, 2.185, -5.408], [6.555, 6.555, -5.408], [2.185, 2.185, -5.408], [2.185, 6.555, -5.408], [6.555, 4.37, -3.863], [6.555, 0.0, -3.863], [2.185, 4.37, -3.863], [2.185, 0.0, -3.863], [0.0, 0.0, -2.318], [0.0, 4.37, -2.318], [4.37, 0.0, -2.318], [4.37, 4.37, -2.318], [0.0, 2.185, -0.772], [0.0, 6.555, -0.772], [4.37, 2.185, -0.772], [4.37, 6.555, -0.772], [2.185, 6.555, 0.772], [2.185, 2.185, 0.772], [6.555, 6.555, 0.772], [6.555, 2.185, 0.772], [2.185, 0.0, 2.318], [2.185, 4.37, 2.318], [6.555, 0.0, 2.318], [6.555, 4.37, 2.318], [4.37, 4.37, 3.863], [4.37, 0.0, 3.863], [0.0, 4.37, 3.863], [0.0, 0.0, 3.863], [4.37, 6.555, 5.408], [4.37, 2.185, 5.408], [0.0, 6.555, 5.408], [0.0, 2.185, 5.408], [6.593, 2.183, 6.958], [6.524, 6.536, 6.941], [2.148, 2.254, 6.992], [2.208, 6.539, 6.932], [6.656, 4.373, 8.461], [2.14, 8.718, 8.437], [6.404, 8.72, 8.454], [2.243, 4.44, 8.564], [4.336, 2.2, 9.496], [4.314, 0.594, 10.054], [4.464, 3.733, 10.197], [0.241, 5.014, 10.318], [8.623, 7.79, 10.155], [2.483, 7.956, 11.089], [6.676, 4.612, 11.112], [2.592, 4.911, 11.307], [4.746, 6.534, 11.295], [0.978, 2.027, 11.537], [6.738, 1.974, 11.748], [2.628, 2.071, 12.154], [0.191, 0.546, 12.318], [0.245, 3.506, 12.383], [4.731, 0.311, 12.511], [4.15, 2.056, 13.01], [6.912, 7.187, 12.611], [4.812, 3.817, 12.949], [0.873, 6.291, 13.04], [8.522, 7.788, 13.138], [7.325, 4.909, 13.598], [2.37, 8.61, 13.532], [2.329, 4.116, 13.715], [3.772, 6.516, 13.824], [7.118, 2.13, 14.368], [5.627, 3.145, 14.588], [5.769, 8.384, 14.84], [4.182, 2.085, 15.087], [0.85, 1.093, 15.154], [0.273, -0.586, 15.236], [7.9, 6.816, 15.325], [2.619, 1.084, 15.218], [0.376, 4.183, 15.391], [4.619, 5.566, 15.218], [7.904, 1.419, 15.856], [1.608, 6.516, 15.477], [6.078, 4.594, 15.744], [3.217, 4.693, 15.968], [3.33, 8.277, 16.048], [1.812, 3.581, 16.358], [7.532, 3.672, 16.354], [6.862, 5.953, 16.609], [4.497, 3.35, 16.494], [4.222, 1.166, 16.634], [0.949, 0.832, 16.928], [7.859, 7.832, 16.981], [6.29, 0.808, 17.137], [7.715, 6.519, 18.094], [3.391, 7.749, 17.896], [7.486, 3.554, 18.117], [3.451, 5.187, 18.005], [7.926, 0.802, 17.554], [2.965, 2.323, 18.433], [4.745, 6.544, 18.116], [0.965, 7.966, 18.464], [4.605, 3.643, 18.218], [0.568, 5.208, 18.35], [4.938, 0.757, 18.128], [0.175, 2.419, 18.353], [1.904, 6.497, 17.974], [6.203, 7.564, 18.439], [1.655, 3.616, 18.144], [6.077, 4.788, 18.475], [1.972, 0.696, 18.271], [5.963, 2.399, 18.453], [6.143, 5.138, 20.261], [2.105, 6.756, 20.523], [6.053, 2.154, 20.33], [1.932, 3.821, 20.09], [6.423, 8.054, 20.165], [2.22, 0.749, 20.488], [3.205, 5.265, 20.362], [7.754, 6.666, 20.402], [3.128, 2.314, 20.313], [7.91, 3.56, 20.41], [3.464, 8.149, 20.302], [7.862, 0.464, 20.162], [0.321, 4.988, 20.241], [4.721, 6.278, 20.014], [0.171, 2.021, 20.191], [5.024, 3.667, 20.485], [0.542, 7.881, 20.276], [5.001, 0.577, 20.147], [4.713, 3.772, 22.389], [0.105, 4.902, 22.102], [4.677, 0.89, 22.59], [0.124, 1.944, 22.027], [4.91, 6.684, 22.504], [0.77, 8.109, 22.112], [1.781, 3.741, 22.457], [6.072, 5.166, 22.467], [1.678, 0.887, 22.503], [6.392, 1.944, 22.123], [1.883, 6.702, 22.532], [6.455, 7.815, 22.681], [7.652, 3.506, 22.38], [2.982, 5.061, 22.177], [7.597, 0.597, 22.443], [3.248, 2.744, 22.042], [7.758, 6.444, 22.375], [4.106, 8.109, 21.914]]}, "structure_relaxed_in_r2scan": {"lattice_angstrom": [[8.74, 0.0, 0.0], [0.0, 8.74, 0.0], [0.396, 3.761, 38.791]], "species": ["H", "H", "H", "H", "H", "H", "H", "Pd", "Pd", "Pd", "Pd", "Pd", "Pd", "Pd", "Pd", "Pd", "H", "H", "Al", "H", "Al", "Al", "Al", "Al", "Sb", "Pd", "Pd", "Pd", "Pd", "Pd", "Pd", "H", "Sb", "H", "Pd", "Sb", "Sb", "Al", "Al", "Al", "Al", "H", "Sb", "Sb", "Sb", "Sb", "Al", "Al", "Al", "Al", "Sb", "Sb", "Sb", "Sb", "Al", "Al", "Al", "Al", "Sb", "Sb", "Sb", "Sb", "Al", "Al", "Al", "Al", "Sb", "Sb", "Sb", "Sb", "Al", "Al", "Al", "Al", "Sb", "Sb", "Sb", "Sb", "Al", "Al", "Al", "Al", "Sb", "Sb", "Sb", "Sb", "H", "Al", "Al", "Al", "Sb", "Pd", "Pd", "Pd", "Sb", "H", "Sb", "Pd", "Pd", "Pd", "Pd", "H", "Pd", "Pd", "Pd", "H", "Al", "Al", "Al", "Pd", "Pd", "H", "Sb", "Pd", "Pd", "H", "Pd", "H", "Pd", "H", "H", "Al", "Pd", "Pd", "Pd", "H", "H", "H", "H", "H", "H", "H", "H", "Pd", "H", "Pd", "H", "Pd", "H", "Pd", "H", "Pd", "H", "Pd", "H", "Pd", "H", "Pd", "H", "Pd", "H", "Pd", "H", "Pd", "H", "Pd", "H", "Pd", "H", "Pd", "H", "Pd", "H", "Pd", "H", "Pd", "H", "Pd", "H", "Pd", "H", "Pd", "H", "Pd", "H", "Pd", "H", "Pd", "H", "Pd", "H", "Pd", "H", "Pd", "H", "Pd", "H"], "cartesian_positions_angstrom": [[2.655, 5.6, -15.191], [4.32, 7.478, -15.092], [3.052, 3.046, -15.198], [8.726, 2.822, -15.04], [1.286, 7.463, -14.977], [8.38, 5.689, -14.863], [6.923, -0.159, -14.637], [2.99, 1.415, -14.227], [5.956, 1.372, -14.25], [5.965, 4.279, -13.983], [5.807, 7.16, -14.093], [8.75, 1.334, -13.958], [-0.1, 7.175, -13.863], [2.866, 4.383, -13.829], [8.718, 4.205, -13.743], [2.891, 7.257, -13.743], [7.13, 7.032, -12.913], [2.665, 0.16, -13.106], [4.486, 2.809, -12.799], [0.042, 8.715, -12.849], [1.578, 2.542, -12.522], [4.633, 0.02, -12.641], [4.568, 5.71, -12.383], [7.221, 2.6, -12.348], [1.35, 5.879, -11.924], [7.017, 5.72, -11.742], [0.204, 0.722, -11.084], [3.202, 3.966, -10.992], [0.225, 3.758, -10.774], [5.043, 1.545, -10.733], [2.957, 8.182, -10.694], [1.168, 8.07, -10.566], [6.626, 8.15, -10.269], [3.187, 6.682, -9.885], [4.779, 6.031, -9.872], [6.414, 3.814, -9.831], [2.202, 1.852, -9.738], [4.438, 8.67, -8.65], [-0.072, 0.144, -8.605], [3.7, 4.317, -8.413], [0.403, 4.368, -8.382], [2.08, 4.495, -7.921], [4.387, 6.569, -6.94], [4.368, 2.136, -6.965], [0.016, 6.661, -7.033], [-0.026, 2.194, -6.886], [6.555, 2.185, -5.408], [6.555, 6.555, -5.408], [2.185, 2.185, -5.408], [2.185, 6.555, -5.408], [6.555, 4.37, -3.863], [6.555, 0.0, -3.863], [2.185, 4.37, -3.863], [2.185, 0.0, -3.863], [0.0, 0.0, -2.318], [0.0, 4.37, -2.318], [4.37, 0.0, -2.318], [4.37, 4.37, -2.318], [0.0, 2.185, -0.772], [0.0, 6.555, -0.772], [4.37, 2.185, -0.772], [4.37, 6.555, -0.772], [2.185, 6.555, 0.772], [2.185, 2.185, 0.772], [6.555, 6.555, 0.772], [6.555, 2.185, 0.772], [2.185, 0.0, 2.318], [2.185, 4.37, 2.318], [6.555, 0.0, 2.318], [6.555, 4.37, 2.318], [4.37, 4.37, 3.863], [4.37, 0.0, 3.863], [0.0, 4.37, 3.863], [0.0, 0.0, 3.863], [4.37, 6.555, 5.408], [4.37, 2.185, 5.408], [0.0, 6.555, 5.408], [0.0, 2.185, 5.408], [6.586, 2.192, 6.965], [6.525, 6.534, 6.942], [2.148, 2.25, 6.996], [2.211, 6.526, 6.931], [6.675, 4.378, 8.47], [2.159, 8.712, 8.419], [6.35, 8.72, 8.446], [2.225, 4.43, 8.553], [4.331, 2.201, 9.539], [4.302, 0.61, 10.108], [4.446, 3.762, 10.158], [0.189, 5.064, 10.275], [8.649, 7.827, 10.048], [2.463, 7.97, 11.109], [6.636, 4.585, 11.136], [2.572, 4.916, 11.278], [4.731, 6.544, 11.239], [0.98, 1.946, 11.57], [6.71, 1.932, 11.759], [2.544, 2.013, 12.344], [0.139, 0.5, 12.299], [0.214, 3.5, 12.307], [4.698, 0.313, 12.569], [4.137, 2.097, 13.015], [6.789, 7.118, 12.733], [4.738, 3.843, 12.978], [0.816, 6.295, 12.99], [8.393, 7.744, 13.128], [7.374, 4.889, 13.619], [2.304, 8.507, 13.539], [2.24, 4.168, 13.656], [3.81, 6.508, 13.849], [7.138, 2.24, 14.327], [5.626, 3.188, 14.599], [5.686, 8.325, 14.907], [4.281, 1.991, 15.036], [0.92, 1.211, 15.088], [0.496, -0.453, 15.119], [8.011, 6.995, 15.344], [2.69, 1.11, 15.098], [0.383, 4.199, 15.44], [4.583, 5.494, 15.17], [8.002, 1.479, 15.796], [1.677, 6.414, 15.426], [6.11, 4.604, 15.766], [3.238, 4.542, 15.906], [3.238, 8.322, 16.072], [1.825, 3.464, 16.28], [7.513, 3.745, 16.428], [6.925, 6.022, 16.527], [4.682, 3.581, 16.639], [4.202, 1.241, 16.612], [1.178, 0.878, 16.855], [8.022, 7.738, 17.02], [6.437, 0.939, 17.266], [7.709, 6.37, 18.074], [3.301, 7.693, 17.837], [7.386, 3.475, 18.158], [3.508, 5.216, 17.89], [8.091, 0.784, 17.452], [2.927, 2.337, 18.478], [4.731, 6.657, 18.164], [1.108, 7.913, 18.508], [4.541, 3.76, 18.34], [0.605, 5.162, 18.415], [4.967, 0.836, 18.069], [0.059, 2.366, 18.313], [1.933, 6.397, 17.933], [6.304, 7.468, 18.46], [1.595, 3.546, 18.093], [6.118, 4.747, 18.559], [2.051, 0.681, 18.323], [5.797, 2.426, 18.561], [6.145, 5.219, 20.337], [2.178, 6.833, 20.653], [5.909, 2.133, 20.406], [1.708, 3.661, 19.897], [6.576, 8.095, 20.1], [2.497, 0.804, 20.966], [3.191, 5.368, 20.452], [7.728, 6.673, 20.319], [2.988, 2.433, 20.372], [7.904, 3.516, 20.548], [3.583, 8.255, 20.332], [8.056, 0.342, 19.898], [0.334, 4.885, 20.274], [4.67, 6.291, 19.961], [0.068, 1.92, 20.144], [5.073, 3.758, 20.613], [0.655, 7.771, 20.261], [5.12, 0.526, 19.937], [4.753, 3.818, 22.452], [0.076, 4.829, 22.111], [4.553, 0.952, 22.72], [-0.04, 1.848, 21.911], [4.982, 6.766, 22.628], [0.774, 8.12, 22.016], [1.764, 3.8, 22.632], [6.081, 5.328, 22.226], [1.584, 0.924, 22.582], [6.149, 1.514, 22.069], [1.92, 6.79, 22.63], [6.63, 7.711, 22.908], [7.671, 3.459, 22.4], [2.713, 5.2, 22.148], [7.546, 0.559, 22.536], [3.214, 2.97, 22.049], [7.821, 6.391, 22.438], [4.382, 8.189, 21.849]]}}, {"contact_face": "(100)", "contact_strains_percent": [-4.7, -4.7], "area_angstrom2": 38.2, "formula": "H27Al20Pd32Sb16", "electron_barrier_eV": 1.12, "hole_barrier_eV": 0.45, "interface_energy_J_per_m2": -0.91, "depth_of_the_deepest_atom_whose_bonding_differs_from_the_bulks_angstrom": 4.7, "k_mesh": [4, 4, 1], "largest_force_eV_per_angstrom": 0.111, "relaxation_settled": true, "thickest_mixed_layer_angstrom": 6.1, "contact_atoms": 59, "contact_atoms_over_3.6_angstrom_from_the_semiconductors": 24, "structure_from_the_learned_potential": {"lattice_angstrom": [[4.37, 4.37, 0.0], [-4.37, 4.37, 0.0], [3.275, 0.008, 39.543]], "species": ["H", "H", "H", "Pd", "Pd", "Pd", "Pd", "H", "H", "H", "H", "Al", "Pd", "Pd", "Pd", "Al", "Pd", "Al", "Pd", "Sb", "Pd", "Sb", "Pd", "Al", "Al", "Sb", "Sb", "Al", "Al", "Sb", "Sb", "Al", "Al", "Sb", "Sb", "Al", "Al", "Sb", "Sb", "Al", "Al", "Sb", "Sb", "Al", "Al", "Sb", "Sb", "H", "Al", "Al", "Sb", "Pd", "Sb", "Pd", "Al", "Al", "Pd", "Pd", "Pd", "Pd", "H", "H", "Al", "H", "Pd", "H", "Pd", "Pd", "Pd", "Pd", "H", "H", "H", "H", "H", "Pd", "Pd", "Pd", "Pd", "Pd", "H", "H", "H", "H", "H", "Pd", "Pd", "Pd", "Pd", "Pd", "H", "H", "H", "H", "H"], "cartesian_positions_angstrom": [[-3.033, 3.909, -16.294], [-0.647, 3.071, -16.054], [0.5, 5.906, -15.993], [-0.308, 7.663, -15.802], [-1.573, 4.768, -15.698], [1.454, 4.472, -15.342], [0.077, 1.649, -15.24], [2.794, 5.55, -15.269], [2.61, 3.294, -14.58], [-2.603, 5.556, -14.452], [0.655, 7.617, -14.242], [-0.521, 3.496, -13.761], [-0.218, 6.101, -13.674], [-2.796, 4.252, -13.142], [1.772, 2.791, -12.961], [1.796, 5.247, -12.844], [-0.49, 1.61, -12.023], [-0.285, 7.723, -11.806], [-0.458, 4.5, -11.348], [-2.572, 5.983, -10.467], [2.228, 4.323, -10.346], [-1.914, 2.639, -10.053], [-0.093, 6.675, -9.571], [0.262, 4.285, -8.742], [4.098, 4.581, -8.689], [0.008, 2.244, -6.963], [-0.007, 6.551, -6.908], [-2.185, 2.185, -5.408], [2.185, 2.185, -5.408], [-2.185, 4.37, -3.863], [2.185, 4.37, -3.863], [0.0, 0.0, -2.318], [0.0, 4.37, -2.318], [0.0, 2.185, -0.772], [0.0, 6.555, -0.772], [2.185, 6.555, 0.772], [2.185, 2.185, 0.772], [-2.185, 4.37, 2.318], [2.185, 4.37, 2.318], [0.0, 0.0, 3.863], [0.0, 4.37, 3.863], [0.0, 2.185, 5.408], [0.0, 6.555, 5.408], [-2.155, 2.185, 6.951], [2.15, 2.163, 6.95], [2.184, 4.362, 8.468], [-2.149, 4.361, 8.483], [-0.004, 6.616, 9.356], [0.062, 8.199, 9.967], [-0.113, 5.077, 10.054], [-0.234, 2.074, 11.157], [1.98, 4.582, 11.227], [-1.637, 6.39, 12.136], [0.076, 8.445, 12.441], [1.888, 6.671, 12.814], [0.162, 4.314, 12.914], [-0.083, 2.105, 13.985], [-2.11, 4.495, 14.03], [2.252, 4.529, 14.295], [-0.062, 6.431, 14.377], [1.123, 3.186, 14.886], [1.324, 5.695, 15.396], [-4.194, 4.288, 15.432], [-1.639, 3.959, 15.656], [0.095, 4.095, 16.071], [-0.836, 6.088, 16.723], [2.665, 3.342, 16.951], [-0.686, 1.643, 16.956], [-2.351, 4.969, 17.004], [0.916, 6.61, 16.988], [1.4, 4.646, 17.478], [1.03, 2.099, 17.474], [-0.875, 3.453, 17.584], [3.497, 4.588, 18.038], [-3.017, 3.564, 18.148], [-4.211, 4.084, 19.392], [-0.694, 5.847, 19.358], [-1.528, 3.213, 19.242], [1.908, 4.962, 19.233], [1.079, 2.308, 19.321], [0.175, 4.139, 19.466], [-0.648, 1.588, 19.802], [2.825, 3.086, 19.493], [-2.358, 5.092, 19.715], [0.98, 6.472, 19.764], [2.822, 3.187, 21.738], [-2.424, 4.979, 21.668], [1.053, 6.713, 21.674], [0.212, 4.082, 21.51], [-0.68, 1.44, 21.673], [-1.692, 3.248, 21.819], [1.929, 4.991, 21.816], [1.094, 2.314, 21.61], [0.305, 8.423, 21.804], [-0.684, 5.882, 21.756]]}, "structure_relaxed_in_r2scan": {"lattice_angstrom": [[4.37, 4.37, 0.0], [-4.37, 4.37, 0.0], [3.179, -0.084, 39.662]], "species": ["H", "H", "H", "Pd", "Pd", "Pd", "Pd", "H", "H", "H", "H", "Al", "Pd", "Pd", "Pd", "Al", "Pd", "Al", "Pd", "Sb", "Pd", "Sb", "Pd", "Al", "Al", "Sb", "Sb", "Al", "Al", "Sb", "Sb", "Al", "Al", "Sb", "Sb", "Al", "Al", "Sb", "Sb", "Al", "Al", "Sb", "Sb", "Al", "Al", "Sb", "Sb", "H", "Al", "Al", "Sb", "Pd", "Sb", "Pd", "Al", "Al", "Pd", "Pd", "Pd", "Pd", "H", "H", "Al", "H", "Pd", "H", "Pd", "Pd", "Pd", "Pd", "H", "H", "H", "H", "H", "Pd", "Pd", "Pd", "Pd", "Pd", "H", "H", "H", "H", "H", "Pd", "Pd", "Pd", "Pd", "Pd", "H", "H", "H", "H", "H"], "cartesian_positions_angstrom": [[-2.951, 4.053, -16.351], [-0.472, 3.058, -16.083], [0.367, 5.87, -15.938], [-0.232, 7.719, -15.868], [-1.461, 4.831, -15.711], [1.536, 4.462, -15.343], [0.259, 1.717, -15.247], [3.298, 5.04, -16.046], [2.66, 3.311, -14.658], [-2.559, 5.395, -14.389], [0.754, 7.681, -14.257], [-0.395, 3.571, -13.806], [-0.057, 6.208, -13.701], [-2.667, 4.186, -13.043], [1.861, 2.746, -13.011], [1.885, 5.189, -12.879], [-0.456, 1.678, -12.038], [-0.271, 7.778, -11.77], [-0.377, 4.593, -11.41], [-2.576, 6.0, -10.504], [2.235, 4.393, -10.341], [-1.998, 2.835, -10.25], [-0.125, 6.667, -9.54], [0.318, 4.33, -8.713], [4.129, 4.584, -8.678], [-0.007, 2.274, -6.99], [-0.009, 6.618, -6.871], [-2.185, 2.185, -5.408], [2.185, 2.185, -5.408], [-2.185, 4.37, -3.863], [2.185, 4.37, -3.863], [0.0, 0.0, -2.318], [0.0, 4.37, -2.318], [0.0, 2.185, -0.772], [0.0, 6.555, -0.772], [2.185, 6.555, 0.772], [2.185, 2.185, 0.772], [-2.185, 4.37, 2.318], [2.185, 4.37, 2.318], [0.0, 0.0, 3.863], [0.0, 4.37, 3.863], [0.0, 2.185, 5.408], [0.0, 6.555, 5.408], [-2.152, 2.219, 6.936], [2.149, 2.164, 6.944], [2.164, 4.386, 8.417], [-2.147, 4.374, 8.504], [-0.025, 6.624, 9.265], [0.017, 8.195, 9.914], [-0.063, 5.092, 10.015], [-0.142, 2.125, 11.051], [2.096, 4.72, 11.195], [-1.719, 6.502, 12.115], [0.145, 8.473, 12.398], [1.954, 6.678, 12.826], [0.136, 4.4, 12.736], [-0.064, 2.184, 13.915], [-2.079, 4.511, 13.972], [2.226, 4.427, 14.111], [-0.07, 6.452, 14.334], [1.54, 3.275, 15.381], [1.099, 5.706, 15.467], [-4.182, 4.344, 15.33], [-1.599, 4.197, 15.626], [0.111, 4.158, 16.054], [-0.776, 6.141, 16.977], [2.704, 3.337, 16.77], [-0.691, 1.679, 16.868], [-2.368, 5.011, 17.02], [0.922, 6.718, 16.956], [1.303, 4.396, 17.433], [0.941, 1.905, 17.74], [-0.891, 3.406, 17.529], [3.319, 4.736, 18.062], [-3.022, 3.615, 18.159], [-4.324, 4.056, 19.347], [-0.738, 5.792, 19.468], [-1.583, 3.133, 19.177], [1.788, 4.858, 19.05], [1.033, 2.222, 19.464], [0.103, 4.087, 19.626], [-0.56, 1.381, 20.044], [2.795, 3.038, 19.527], [-2.371, 5.049, 19.903], [1.016, 6.437, 19.756], [2.887, 3.108, 21.851], [-2.424, 4.925, 21.762], [1.136, 6.662, 21.561], [0.256, 4.033, 21.574], [-0.667, 1.367, 21.802], [-1.613, 3.139, 21.882], [1.898, 4.936, 21.903], [1.097, 2.324, 21.609], [0.276, 8.359, 21.895], [-0.604, 5.858, 21.581]]}}, {"contact_face": "(110)", "contact_strains_percent": [6.6, 0.5], "area_angstrom2": 76.4, "formula": "H45Al33Pd56Sb28", "electron_barrier_eV": 1.12, "hole_barrier_eV": 0.46, "interface_energy_J_per_m2": -0.79, "rough_electron_barriers_at_the_semiconductors_upper_and_lower_faces_from_the_field_in_its_middle_eV": [1.05, 1.18], "k_mesh": [4, 4, 1], "largest_force_eV_per_angstrom": 0.061, "relaxation_settled": true, "thickest_mixed_layer_angstrom": 2.8, "contact_atoms": 101, "contact_atoms_over_3.6_angstrom_from_the_semiconductors": 39, "structure_from_the_learned_potential": {"lattice_angstrom": [[8.74, 0.0, 0.0], [0.0, 8.74, 0.0], [-0.588, 0.892, 34.663]], "species": ["H", "H", "H", "H", "H", "H", "Pd", "Pd", "Pd", "Pd", "H", "H", "Pd", "H", "Pd", "Pd", "Pd", "Pd", "H", "Pd", "Pd", "H", "Pd", "H", "H", "Al", "Al", "Al", "Pd", "Al", "H", "Al", "Pd", "Pd", "Pd", "Pd", "Pd", "Pd", "Sb", "Sb", "Sb", "Sb", "Al", "Al", "Al", "Al", "Sb", "Sb", "Sb", "Sb", "Al", "Al", "Al", "Al", "Sb", "Sb", "Sb", "Sb", "Al", "Al", "Al", "Al", "Sb", "Sb", "Sb", "Sb", "Al", "Al", "Al", "Al", "Sb", "Sb", "Sb", "Sb", "Al", "Al", "Al", "Al", "Sb", "Sb", "Sb", "Sb", "Al", "Al", "Al", "Al", "Sb", "Sb", "Sb", "Sb", "Pd", "Pd", "Pd", "Al", "Al", "H", "H", "Pd", "Pd", "Pd", "Pd", "Al", "Pd", "Al", "Pd", "Pd", "Pd", "Pd", "H", "Pd", "H", "H", "H", "H", "Pd", "Pd", "Pd", "Pd", "Pd", "Pd", "H", "H", "H", "H", "H", "H", "Pd", "Pd", "Pd", "Pd", "Pd", "Pd", "H", "H", "H", "H", "H", "H", "Pd", "Pd", "Pd", "Pd", "Pd", "Pd", "H", "H", "H", "H", "H", "H", "Pd", "Pd", "Pd", "Pd", "Pd", "Pd", "H", "H", "H", "H", "H", "H"], "cartesian_positions_angstrom": [[5.177, 2.915, -15.694], [1.414, 3.931, -15.399], [5.179, 5.938, -15.412], [0.064, 8.732, -15.417], [0.006, 6.004, -15.084], [4.495, 8.75, -15.286], [6.989, 5.558, -15.28], [6.978, 8.528, -15.221], [6.909, 2.678, -15.268], [2.566, 8.494, -15.086], [-0.052, 2.47, -14.94], [3.677, 4.325, -14.823], [2.642, 2.792, -14.735], [2.077, 7.245, -13.917], [0.299, 4.074, -13.868], [2.75, 5.627, -13.823], [0.354, 1.082, -13.747], [4.752, 1.014, -13.648], [6.066, 2.427, -13.687], [5.231, 6.866, -13.625], [0.114, 6.972, -13.439], [1.998, 4.083, -13.434], [4.922, 3.948, -13.315], [3.744, 2.487, -13.124], [4.372, 8.203, -12.864], [6.913, 8.636, -12.733], [6.993, 5.194, -12.801], [2.408, 0.268, -12.632], [7.237, 2.521, -12.288], [0.981, 2.644, -11.848], [0.489, 6.588, -11.762], [4.266, 5.623, -11.576], [2.145, 6.922, -11.226], [3.407, 2.308, -11.308], [4.683, 8.284, -11.057], [0.014, 4.913, -11.082], [8.696, 0.23, -11.024], [6.158, 4.191, -10.283], [6.738, 6.805, -10.066], [6.397, 1.521, -10.016], [2.333, 4.405, -9.886], [2.342, 0.415, -9.71], [8.252, 4.377, -8.689], [8.492, 0.078, -8.506], [4.688, 8.569, -8.483], [4.615, 4.25, -8.433], [4.378, 6.453, -6.914], [4.385, 2.063, -6.913], [-0.013, 6.55, -7.015], [-0.019, 2.282, -6.987], [6.555, 2.185, -5.408], [6.555, 6.555, -5.408], [2.185, 2.185, -5.408], [2.185, 6.555, -5.408], [6.555, 4.37, -3.863], [6.555, 0.0, -3.863], [2.185, 4.37, -3.863], [2.185, 0.0, -3.863], [0.0, 0.0, -2.318], [0.0, 4.37, -2.318], [4.37, 0.0, -2.318], [4.37, 4.37, -2.318], [0.0, 2.185, -0.772], [0.0, 6.555, -0.772], [4.37, 2.185, -0.772], [4.37, 6.555, -0.772], [2.185, 6.555, 0.772], [2.185, 2.185, 0.772], [6.555, 6.555, 0.772], [6.555, 2.185, 0.772], [2.185, 0.0, 2.318], [2.185, 4.37, 2.318], [6.555, 0.0, 2.318], [6.555, 4.37, 2.318], [4.37, 4.37, 3.863], [4.37, 0.0, 3.863], [0.0, 4.37, 3.863], [0.0, 0.0, 3.863], [4.37, 6.555, 5.408], [4.37, 2.185, 5.408], [0.0, 6.555, 5.408], [0.0, 2.185, 5.408], [6.547, 2.149, 6.946], [6.572, 6.443, 6.98], [2.19, 2.179, 6.929], [2.161, 6.646, 6.943], [2.279, 4.405, 8.388], [6.654, 8.671, 8.469], [2.185, 0.082, 8.554], [6.57, 4.245, 8.598], [4.435, 5.579, 9.421], [8.67, 0.823, 9.874], [4.514, 8.58, 9.945], [8.598, 3.894, 10.374], [0.237, 7.205, 10.523], [4.49, 1.595, 10.519], [3.69, 6.923, 10.5], [6.595, 6.798, 10.628], [2.029, 2.588, 10.529], [6.299, 2.122, 10.754], [1.918, 5.447, 10.78], [4.219, 3.953, 11.199], [2.166, 8.455, 11.315], [5.778, 8.574, 12.13], [4.198, 6.464, 12.178], [4.024, 1.684, 12.286], [8.357, 5.472, 12.316], [8.623, 2.62, 12.477], [1.891, 2.286, 12.4], [8.288, 8.475, 12.548], [6.535, 5.543, 12.157], [6.832, 2.742, 12.413], [1.514, 5.428, 12.597], [2.486, 8.4, 13.044], [5.8, 4.14, 13.068], [2.509, 3.959, 13.165], [1.852, 6.815, 13.76], [1.831, 1.081, 13.893], [6.405, 6.859, 13.867], [6.417, 1.41, 13.887], [8.276, 6.953, 13.993], [3.775, 6.791, 13.989], [8.339, 1.136, 13.919], [4.145, 4.021, 14.057], [4.545, 1.227, 14.068], [8.578, 3.837, 13.986], [8.58, 5.33, 15.088], [4.161, 5.492, 15.174], [8.537, 8.322, 15.374], [4.212, 8.38, 14.931], [8.588, 2.523, 15.317], [4.122, 2.584, 15.213], [5.973, 2.527, 15.473], [1.843, 2.403, 15.416], [5.973, 5.404, 15.393], [1.648, 5.554, 15.167], [5.948, 8.046, 15.246], [1.653, 8.531, 15.274], [6.35, 6.886, 16.642], [2.011, 6.852, 16.663], [6.321, 1.066, 16.674], [2.036, 0.962, 16.703], [6.337, 4.005, 16.506], [2.009, 3.94, 16.508], [3.764, 3.718, 16.77], [8.223, 3.942, 16.474], [3.772, 6.702, 16.946], [8.194, 7.101, 16.72], [3.826, 0.88, 16.899], [8.175, 1.108, 16.478], [4.164, 8.184, 18.091], [8.63, 8.062, 18.254], [4.074, 2.335, 18.11], [8.651, 2.319, 18.151], [4.007, 5.292, 18.212], [8.571, 5.211, 17.92], [1.61, 5.37, 17.556], [6.575, 5.294, 17.866], [1.712, 8.081, 18.017], [6.074, 8.31, 17.818], [1.678, 2.05, 18.298], [6.092, 2.124, 18.198]]}, "structure_relaxed_in_r2scan": {"lattice_angstrom": [[8.74, 0.0, 0.0], [0.0, 8.74, 0.0], [-0.672, 0.705, 34.684]], "species": ["H", "H", "H", "H", "H", "H", "Pd", "Pd", "Pd", "Pd", "H", "H", "Pd", "H", "Pd", "Pd", "Pd", "Pd", "H", "Pd", "Pd", "H", "Pd", "H", "H", "Al", "Al", "Al", "Pd", "Al", "H", "Al", "Pd", "Pd", "Pd", "Pd", "Pd", "Pd", "Sb", "Sb", "Sb", "Sb", "Al", "Al", "Al", "Al", "Sb", "Sb", "Sb", "Sb", "Al", "Al", "Al", "Al", "Sb", "Sb", "Sb", "Sb", "Al", "Al", "Al", "Al", "Sb", "Sb", "Sb", "Sb", "Al", "Al", "Al", "Al", "Sb", "Sb", "Sb", "Sb", "Al", "Al", "Al", "Al", "Sb", "Sb", "Sb", "Sb", "Al", "Al", "Al", "Al", "Sb", "Sb", "Sb", "Sb", "Pd", "Pd", "Pd", "Al", "Al", "H", "H", "Pd", "Pd", "Pd", "Pd", "Al", "Pd", "Al", "Pd", "Pd", "Pd", "Pd", "H", "Pd", "H", "H", "H", "H", "Pd", "Pd", "Pd", "Pd", "Pd", "Pd", "H", "H", "H", "H", "H", "H", "Pd", "Pd", "Pd", "Pd", "Pd", "Pd", "H", "H", "H", "H", "H", "H", "Pd", "Pd", "Pd", "Pd", "Pd", "Pd", "H", "H", "H", "H", "H", "H", "Pd", "Pd", "Pd", "Pd", "Pd", "Pd", "H", "H", "H", "H", "H", "H"], "cartesian_positions_angstrom": [[5.161, 3.081, -15.821], [1.357, 3.227, -15.809], [5.189, 6.117, -15.487], [-0.024, 8.869, -15.463], [0.024, 6.044, -15.353], [4.561, 8.922, -15.292], [6.978, 5.636, -15.351], [6.929, 8.574, -15.19], [6.849, 2.746, -15.343], [2.642, 8.499, -15.083], [-0.23, 2.436, -14.708], [3.613, 4.322, -14.733], [2.607, 2.706, -14.454], [2.009, 7.274, -14.0], [0.222, 4.064, -13.918], [2.725, 5.67, -13.912], [0.348, 0.984, -13.725], [4.842, 1.026, -13.566], [6.046, 2.471, -13.734], [5.211, 6.859, -13.662], [0.111, 6.916, -13.544], [1.907, 4.193, -13.506], [4.933, 3.992, -13.319], [3.791, 2.564, -13.076], [4.366, 8.22, -12.902], [6.938, 8.524, -12.688], [6.991, 5.212, -12.84], [2.467, 0.322, -12.64], [7.23, 2.489, -12.349], [1.006, 2.668, -11.909], [0.488, 6.533, -11.888], [4.237, 5.632, -11.588], [2.097, 6.937, -11.285], [3.441, 2.406, -11.269], [4.65, 8.235, -11.059], [-0.018, 4.913, -11.122], [8.717, 0.227, -11.013], [6.127, 4.147, -10.332], [6.715, 6.776, -10.055], [6.418, 1.48, -10.084], [2.297, 4.512, -9.901], [2.352, 0.444, -9.757], [8.223, 4.329, -8.732], [8.528, 0.016, -8.516], [4.666, 8.598, -8.478], [4.587, 4.258, -8.47], [4.382, 6.462, -6.918], [4.387, 2.091, -6.913], [-0.02, 6.494, -7.023], [-0.027, 2.246, -7.003], [6.555, 2.185, -5.408], [6.555, 6.555, -5.408], [2.185, 2.185, -5.408], [2.185, 6.555, -5.408], [6.555, 4.37, -3.863], [6.555, 0.0, -3.863], [2.185, 4.37, -3.863], [2.185, 0.0, -3.863], [0.0, 0.0, -2.318], [0.0, 4.37, -2.318], [4.37, 0.0, -2.318], [4.37, 4.37, -2.318], [0.0, 2.185, -0.772], [0.0, 6.555, -0.772], [4.37, 2.185, -0.772], [4.37, 6.555, -0.772], [2.185, 6.555, 0.772], [2.185, 2.185, 0.772], [6.555, 6.555, 0.772], [6.555, 2.185, 0.772], [2.185, 0.0, 2.318], [2.185, 4.37, 2.318], [6.555, 0.0, 2.318], [6.555, 4.37, 2.318], [4.37, 4.37, 3.863], [4.37, 0.0, 3.863], [0.0, 4.37, 3.863], [0.0, 0.0, 3.863], [4.37, 6.555, 5.408], [4.37, 2.185, 5.408], [0.0, 6.555, 5.408], [0.0, 2.185, 5.408], [6.544, 2.133, 6.977], [6.579, 6.432, 6.983], [2.188, 2.151, 6.926], [2.168, 6.609, 6.986], [2.406, 4.342, 8.416], [6.638, 8.625, 8.522], [2.181, 0.073, 8.569], [6.545, 4.24, 8.622], [4.458, 5.643, 9.466], [8.674, 0.874, 9.84], [4.511, 8.64, 10.021], [8.579, 3.9, 10.411], [0.194, 7.233, 10.527], [4.556, 1.704, 10.586], [3.709, 6.946, 10.578], [6.551, 6.845, 10.735], [1.998, 2.616, 10.587], [6.358, 2.255, 10.811], [1.9, 5.466, 10.734], [4.222, 3.968, 11.184], [2.121, 8.502, 11.294], [5.691, 8.588, 12.257], [4.129, 6.478, 12.231], [4.022, 1.722, 12.295], [8.431, 5.528, 12.343], [8.629, 2.693, 12.572], [1.786, 2.43, 12.505], [8.196, 8.612, 12.458], [6.645, 5.604, 12.289], [6.846, 2.785, 12.504], [1.542, 5.505, 12.569], [2.344, 8.457, 13.0], [5.713, 4.166, 13.111], [2.573, 4.028, 13.186], [1.782, 6.903, 13.799], [1.831, 1.131, 13.904], [6.471, 6.79, 13.842], [6.419, 1.51, 13.949], [8.428, 6.869, 14.064], [3.651, 6.762, 14.01], [8.298, 1.147, 14.043], [4.148, 4.06, 14.109], [4.556, 1.39, 14.073], [8.662, 3.803, 14.101], [8.607, 5.324, 15.162], [4.102, 5.531, 15.312], [8.481, 8.369, 15.294], [4.277, 8.4, 14.602], [8.584, 2.534, 15.413], [4.085, 2.6, 15.312], [5.913, 2.554, 15.588], [2.011, 2.404, 15.495], [5.959, 5.528, 15.49], [1.637, 5.68, 15.205], [5.92, 7.942, 15.141], [1.61, 8.484, 15.18], [6.345, 6.958, 16.613], [1.907, 6.846, 16.681], [6.373, 1.169, 16.766], [1.946, 0.939, 16.698], [6.338, 4.07, 16.544], [1.984, 3.906, 16.642], [3.747, 4.023, 16.5], [8.155, 4.003, 16.421], [3.729, 6.639, 16.879], [8.188, 7.089, 16.736], [3.716, 0.886, 16.877], [8.224, 1.036, 16.528], [4.097, 8.145, 17.979], [8.519, 8.139, 18.194], [3.897, 2.242, 18.195], [8.731, 2.413, 18.293], [3.782, 5.306, 18.348], [8.605, 5.286, 18.017], [1.736, 5.416, 17.701], [6.769, 4.961, 18.191], [1.7, 8.181, 17.914], [5.905, 8.359, 17.685], [1.813, 1.938, 18.3], [5.851, 1.988, 18.279]]}}], "notes_on_the_results": {"notes": ["in all of its cells the two crystals have mixed, so the interface isn't abrupt: the barrier there is that of the mixed layer found, and not of the contact's own crystal and face, and the interface energy includes the heat of that reaction, as far as this thin cell and short search let it go", "the search could add or remove atoms at the chemical potentials given, as if from a reservoir, and the interface energy includes what that gained; had the two crystals been their only source, with pure elements left over, the same cells would give −0.61 J/m², or less if those elements reacted in turn"]}, "run_times": ["structure search with the learned potential PET-MAD, 4 runs (82 to 187 atoms): 567 to 1,122 s each on 16 vCPUs (AMD EPYC, Intel Xeon).", "r²SCAN relaxation in our DFT code, 4 runs (82 to 187 atoms): 60 to 396 s each on 16 vCPUs (AMD EPYC, Intel Xeon).", "r²SCAN single point in our DFT code (82 atoms): 130 s on 16 vCPUs (AMD EPYC).", "r²SCAN single point in our DFT code, 3 runs (95 to 187 atoms): 67 to 310 s each on 16 vCPUs (AMD EPYC)."]}